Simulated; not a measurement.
{"formula": "YV6Sn4", "space_group": "R-3m", "property": "Mössbauer parameters", "of": {"nucleus": "119Sn"}, "method": {"name": "r²SCAN", "program": "dft", "known_error": "In our tests its isomer shifts missed 27 measured ones by 0.12 mm/s on average, and its splittings were typically a quarter off, and too large for tin(II)."}, "notes": ["The parameters are for atoms at rest. Velocities are for the γ ray of 23.87 keV. The splitting has the sign of eQVzz, for the excited level's tabulated quadrupole moment Q of −132 mb (Stone, IAEA, INDC(NDS)-0833, 2021). A site's number counts its element's sites in the structure's order.", "The hyperfine field rests on the calculated magnetic order, leaves out its orbital and dipolar parts, and isn't given as a value. At Sb in Pd₂MnSb it was 15% too large (Phys. Rev. C 13, OSTI 7362589).", "The isomer shift is against CaSnO₃ or SnO₂, from the density at the nucleus by a straight line that is fitted to the measured shifts of 27 sites. How well it ranks similar crystals hasn't been tested.", "Spin–orbit coupling is left out, which can move the gradients at and beside Sn. In our tests it moved some heavy elements' by next to nothing, and Bi's in Bi₂Se₃ by over half.", "The gradients are those of the magnetic state, whose order, uneven filling of the orbitals or slight distortion can give a site a gradient or an asymmetry that the structure's symmetry forbids.", "The remaining notes are on the crystal's structure and ground state.", "r²SCAN can give a metal moments that are too large, or that the real one lacks, and can choose the wrong order."], "caution": "The crystal's structure or ground state is in some doubt; see the notes after the results.", "structure": {"cell": {"a": 5.574, "c": 22.106}, "sites": [["Y", "3a", 0, 0, 0], ["V", "18h", 0.1514, 0.8486, 0.4393], ["Sn", "6c", 0, 0, 0.1315], ["Sn", "6c", 0, 0, 0.3292]], "relaxed_in": "r²SCAN", "starting_structure": "a calculated one from the Open Quantum Materials Database"}, "values": {"sites": {"Sn1": {"isomer_shift_mm_per_s": 1.6, "quadrupole_splitting_mm_per_s": 0.57, "Vzz_1e21_V_per_m2": -6.84, "asymmetry": 0.03, "Vzz_axis": "along c (towards a neighbouring Y)", "contact_hyperfine_field_T": null}, "Sn2": {"isomer_shift_mm_per_s": 1.73, "quadrupole_splitting_mm_per_s": 1.41, "Vzz_1e21_V_per_m2": -16.9, "asymmetry": 0.16, "Vzz_axis": "along c", "contact_hyperfine_field_T": null}}, "mean_isomer_shift_mm_per_s": 1.67}, "ground_state": {"method": "r²SCAN", "program": "dft", "energy_above_hull_meV_per_atom": 35, "magnetic_order": "antiferromagnetic", "kind_of_order_is_decided_in_this_method": false}, "notes_on_the_results": {"notes": ["At Sn1 the calculation gives a contact hyperfine field of zero.", "At Sn2 the calculation gives a contact hyperfine field of zero.", "By Löwdin's projections, Sn1's valence shell holds 1.36 s and 3.31 p electrons, of which the p orbital along the axis of Vzz holds 1.14 electrons, and the two across it 1.08 each on average; Sn2's valence shell holds 1.38 s and 3.13 p electrons, of which the p orbital along the axis of Vzz holds 1.18 electrons, and the two across it 0.97 each on average. These counts move charge from anions to cations, so they compare only between sites with like neighbours, and to about 0.03 electron. In our tests such counts followed large changes of a gradient, but not always those of about 10%. In a few test crystals an s electron was worth about +3.6 mm/s of shift, and a p electron −0.4.", "The remaining notes are on the crystal's structure and ground state.", "The magnetic order is undecided, since the lowest states are too close to rank with confidence.", "In its magnetic order, a distortion strains the crystal by up to 1.0% and shifts atoms by up to 0.08 Å, which is averaged out in the structure that is given."]}, "run_times": {"this_property": ["r²SCAN single point with electric field gradients, 2 runs (11 atoms, spin-polarised): 88 s (450 k-points) and 3.4 min (980 k-points) on 16 vCPUs (AMD EPYC).", "r²SCAN single point (11 atoms, 450 k-points, spin-polarised): 2.4 min on 16 vCPUs (AMD EPYC).", "Together these used 1.9 vCPU-hours."]}}